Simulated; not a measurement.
{"series": "Wet etching by water, with 3 further water molecules: M(OH)–H with two M′H₃ groups", "what_changes": "the elements M and M′", "about": "These values are gathered from the members' own records, and the series may have further members that aren't given here. A pair of members is compared in the methods that have both. The methods disagree on it if two put it in opposite orders, each by more than any stated margin, and it's otherwise too close to tell if one is within that margin. Signs are counted likewise. A percentage is null where the mean size is within the margin. Agreement between methods doesn't show that they're right.", "quantities": [{"quantity": "the free-energy barrier at 25 °C, in kJ/mol, as the largest rise from the separate reactants, their complex or an intermediate", "methods_and_checks": ["Each cluster is a free molecule, whose name gives the bond that breaks after a dash, or as atoms 1 and 2 of its SMILES, and one step's rate isn't a film's etch rate. The functionals' values are def2-TZVPD single points by PySCF 2.15.1, in SMD water unless another continuum is named, on B3LYP-D4's structures, which a learned potential proposed, and with B3LYP-D4's vibrations. Any CCSD(T) is Psi4 1.11's DLPNO, with MP2's correction to the basis limit and ωB97M-V's solvation. The separate reactants are the cluster alone, and the etchant with its waters, each at 1 mol/L but for water, which is pure. Every method's barrier is along the path whose top is the lowest found by ωB97M-V, though it may start from a minimum beside that path, and every method's highest free energy is on that same path, which needn't be the lowest by the other methods. These calculations missed their check against measurements. ωB97M-V's barriers are 13 kJ/mol (17%) off on average for molecules in water, and order 49 of 53 clearly different pairs rightly, but its differences are about as far off as the measured ones are large. Against films' etch rates it's 27 kJ/mol (30%) off for Si, Ge and their compounds, and 44 (54%) too low for metals' oxides. It orders only 24 of 35 clear pairs of films rightly, and wrongly makes nitride faster than silica in dilute HF, and Ge slower than Si in H₂O₂."], "members": [{"member": "Si(SiH₃)₂(OH)–H", "note": "Associative.", "ωB97M-V": 99.6, "PBE0-D3(BJ)": 89.5, "r²SCAN-D4": 81.5, "LC-ωPBE-D3(BJ)": 100.5, "CCSD(T)": 111.6, "ωB97M-V in C-PCM": 109.0}, {"member": "Si(GeH₃)₂(OH)–H", "note": "Associative.", "ωB97M-V": 103.0, "PBE0-D3(BJ)": 92.1, "r²SCAN-D4": 81.9, "LC-ωPBE-D3(BJ)": 103.1, "ωB97M-V in C-PCM": 108.9}, {"member": "Ge(SiH₃)₂(OH)–H", "note": "Direct.", "ωB97M-V": 165.7, "PBE0-D3(BJ)": 151.3, "r²SCAN-D4": 138.5, "LC-ωPBE-D3(BJ)": 165.8, "ωB97M-V in C-PCM": 166.6}, {"member": "Ge(GeH₃)₂(OH)–H", "note": "Direct.", "ωB97M-V": 160.9, "PBE0-D3(BJ)": 147.9, "r²SCAN-D4": 134.7, "LC-ωPBE-D3(BJ)": 160.7, "ωB97M-V in C-PCM": 175.6}], "agreement": {"margin": 4.0, "all methods": {"on_each_member's_sign": {"agree": 4, "disagree": 0}, "on_each_pair's_order": {"agree": 4, "disagree": 1, "too_close_to_tell": 1}}, "PBE0-D3(BJ) against ωB97M-V": {"on_each_member's_sign": {"agree": 4, "disagree": 0}, "on_each_pair's_order": {"agree": 4, "disagree": 0, "too_close_to_tell": 2}, "mean_difference": -12.1, "mean_absolute_difference_as_percent_of_the_mean_size": 9.1, "mean_absolute_difference_in_changes_between_members_as_percent_of_their_mean_size": 5.9}, "r²SCAN-D4 against ωB97M-V": {"on_each_member's_sign": {"agree": 4, "disagree": 0}, "on_each_pair's_order": {"agree": 4, "disagree": 0, "too_close_to_tell": 2}, "mean_difference": -23.1, "mean_absolute_difference_as_percent_of_the_mean_size": 17.5, "mean_absolute_difference_in_changes_between_members_as_percent_of_their_mean_size": 12.6}, "LC-ωPBE-D3(BJ) against ωB97M-V": {"on_each_member's_sign": {"agree": 4, "disagree": 0}, "on_each_pair's_order": {"agree": 5, "disagree": 0, "too_close_to_tell": 1}, "mean_difference": 0.225, "mean_absolute_difference_as_percent_of_the_mean_size": 0.2, "mean_absolute_difference_in_changes_between_members_as_percent_of_their_mean_size": 1.3}, "ωB97M-V in C-PCM against ωB97M-V": {"on_each_member's_sign": {"agree": 4, "disagree": 0}, "on_each_pair's_order": {"agree": 4, "disagree": 1, "too_close_to_tell": 1}, "mean_difference": 7.73, "mean_absolute_difference_as_percent_of_the_mean_size": 5.8, "mean_absolute_difference_in_changes_between_members_as_percent_of_their_mean_size": 17.5}}}, {"quantity": "the path's highest free energy above the separate reactants at 25 °C, in kJ/mol", "methods_and_checks": ["Each cluster is a free molecule, whose name gives the bond that breaks after a dash, or as atoms 1 and 2 of its SMILES, and one step's rate isn't a film's etch rate. The functionals' values are def2-TZVPD single points by PySCF 2.15.1, in SMD water unless another continuum is named, on B3LYP-D4's structures, which a learned potential proposed, and with B3LYP-D4's vibrations. Any CCSD(T) is Psi4 1.11's DLPNO, with MP2's correction to the basis limit and ωB97M-V's solvation. The separate reactants are the cluster alone, and the etchant with its waters, each at 1 mol/L but for water, which is pure. Every method's barrier is along the path whose top is the lowest found by ωB97M-V, though it may start from a minimum beside that path, and every method's highest free energy is on that same path, which needn't be the lowest by the other methods. These calculations missed their check against measurements. ωB97M-V's barriers are 13 kJ/mol (17%) off on average for molecules in water, and order 49 of 53 clearly different pairs rightly, but its differences are about as far off as the measured ones are large. Against films' etch rates it's 27 kJ/mol (30%) off for Si, Ge and their compounds, and 44 (54%) too low for metals' oxides. It orders only 24 of 35 clear pairs of films rightly, and wrongly makes nitride faster than silica in dilute HF, and Ge slower than Si in H₂O₂."], "members": [{"member": "Si(SiH₃)₂(OH)–H", "ωB97M-V": 99.6, "PBE0-D3(BJ)": 89.5, "r²SCAN-D4": 81.5, "LC-ωPBE-D3(BJ)": 100.5, "CCSD(T)": 111.6, "ωB97M-V in C-PCM": 109.0}, {"member": "Si(GeH₃)₂(OH)–H", "ωB97M-V": 103.0, "PBE0-D3(BJ)": 92.1, "r²SCAN-D4": 81.9, "LC-ωPBE-D3(BJ)": 103.1, "ωB97M-V in C-PCM": 108.9}, {"member": "Ge(SiH₃)₂(OH)–H", "ωB97M-V": 165.7, "PBE0-D3(BJ)": 151.3, "r²SCAN-D4": 138.5, "LC-ωPBE-D3(BJ)": 165.8, "ωB97M-V in C-PCM": 166.6}, {"member": "Ge(GeH₃)₂(OH)–H", "ωB97M-V": 160.9, "PBE0-D3(BJ)": 147.9, "r²SCAN-D4": 134.7, "LC-ωPBE-D3(BJ)": 160.7, "ωB97M-V in C-PCM": 175.6}], "agreement": {"margin": 4.0, "all methods": {"on_each_member's_sign": {"agree": 4, "disagree": 0}, "on_each_pair's_order": {"agree": 4, "disagree": 1, "too_close_to_tell": 1}}, "PBE0-D3(BJ) against ωB97M-V": {"on_each_member's_sign": {"agree": 4, "disagree": 0}, "on_each_pair's_order": {"agree": 4, "disagree": 0, "too_close_to_tell": 2}, "mean_difference": -12.1, "mean_absolute_difference_as_percent_of_the_mean_size": 9.1, "mean_absolute_difference_in_changes_between_members_as_percent_of_their_mean_size": 5.9}, "r²SCAN-D4 against ωB97M-V": {"on_each_member's_sign": {"agree": 4, "disagree": 0}, "on_each_pair's_order": {"agree": 4, "disagree": 0, "too_close_to_tell": 2}, "mean_difference": -23.1, "mean_absolute_difference_as_percent_of_the_mean_size": 17.5, "mean_absolute_difference_in_changes_between_members_as_percent_of_their_mean_size": 12.6}, "LC-ωPBE-D3(BJ) against ωB97M-V": {"on_each_member's_sign": {"agree": 4, "disagree": 0}, "on_each_pair's_order": {"agree": 5, "disagree": 0, "too_close_to_tell": 1}, "mean_difference": 0.225, "mean_absolute_difference_as_percent_of_the_mean_size": 0.2, "mean_absolute_difference_in_changes_between_members_as_percent_of_their_mean_size": 1.3}, "ωB97M-V in C-PCM against ωB97M-V": {"on_each_member's_sign": {"agree": 4, "disagree": 0}, "on_each_pair's_order": {"agree": 4, "disagree": 1, "too_close_to_tell": 1}, "mean_difference": 7.73, "mean_absolute_difference_as_percent_of_the_mean_size": 5.8, "mean_absolute_difference_in_changes_between_members_as_percent_of_their_mean_size": 17.5}}}, {"quantity": "the free energy of the whole reaction with the neutral reagent, between separate molecules with no explicit water at 25 °C, in kJ/mol", "methods_and_checks": ["Each cluster is a free molecule, whose name gives the bond that breaks after a dash, or as atoms 1 and 2 of its SMILES, and one step's rate isn't a film's etch rate. The functionals' values are def2-TZVPD single points by PySCF 2.15.1, in SMD water unless another continuum is named, on B3LYP-D4's structures, which a learned potential proposed, and with B3LYP-D4's vibrations. Any CCSD(T) is Psi4 1.11's DLPNO, with MP2's correction to the basis limit and ωB97M-V's solvation. The separate reactants are the cluster alone, and the etchant with its waters, each at 1 mol/L but for water, which is pure.", "Against eight measured equilibria, ωB97M-V's net reactions are 28 kJ/mol (109%) too favourable for the four in which HF replaces a borate's OH, and 6 (47%) off on average for the rest."], "members": [{"member": "Si(SiH₃)₂(OH)–H", "ωB97M-V": -73.5, "PBE0-D3(BJ)": -64.8, "r²SCAN-D4": -76.7, "LC-ωPBE-D3(BJ)": -69.2, "CCSD(T)": -71.4, "ωB97M-V in C-PCM": -81.1}, {"member": "Si(GeH₃)₂(OH)–H", "ωB97M-V": -76.1, "PBE0-D3(BJ)": -67.1, "r²SCAN-D4": -79.2, "LC-ωPBE-D3(BJ)": -71.8, "CCSD(T)": -73.7, "ωB97M-V in C-PCM": -83.6}, {"member": "Ge(SiH₃)₂(OH)–H", "ωB97M-V": -15.3, "PBE0-D3(BJ)": -8.3, "r²SCAN-D4": -20.0, "LC-ωPBE-D3(BJ)": -10.8, "CCSD(T)": -12.3, "ωB97M-V in C-PCM": -20.6}, {"member": "Ge(GeH₃)₂(OH)–H", "ωB97M-V": -18.6, "PBE0-D3(BJ)": -11.7, "r²SCAN-D4": -23.2, "LC-ωPBE-D3(BJ)": -14.1, "CCSD(T)": -15.0, "ωB97M-V in C-PCM": -20.7}], "agreement": {"margin": 4.0, "all methods": {"on_each_member's_sign": {"agree": 4, "disagree": 0}, "on_each_pair's_order": {"agree": 4, "disagree": 0, "too_close_to_tell": 2}}, "PBE0-D3(BJ) against ωB97M-V": {"on_each_member's_sign": {"agree": 4, "disagree": 0}, "on_each_pair's_order": {"agree": 4, "disagree": 0, "too_close_to_tell": 2}, "mean_difference": 7.9, "mean_absolute_difference_as_percent_of_the_mean_size": 17.2, "mean_absolute_difference_in_changes_between_members_as_percent_of_their_mean_size": 3.4}, "r²SCAN-D4 against ωB97M-V": {"on_each_member's_sign": {"agree": 4, "disagree": 0}, "on_each_pair's_order": {"agree": 4, "disagree": 0, "too_close_to_tell": 2}, "mean_difference": -3.9, "mean_absolute_difference_as_percent_of_the_mean_size": 8.5, "mean_absolute_difference_in_changes_between_members_as_percent_of_their_mean_size": 2.6}, "LC-ωPBE-D3(BJ) against ωB97M-V": {"on_each_member's_sign": {"agree": 4, "disagree": 0}, "on_each_pair's_order": {"agree": 4, "disagree": 0, "too_close_to_tell": 2}, "mean_difference": 4.4, "mean_absolute_difference_as_percent_of_the_mean_size": 9.6, "mean_absolute_difference_in_changes_between_members_as_percent_of_their_mean_size": 0.3}, "CCSD(T) against ωB97M-V": {"on_each_member's_sign": {"agree": 4, "disagree": 0}, "on_each_pair's_order": {"agree": 4, "disagree": 0, "too_close_to_tell": 2}, "mean_difference": 2.77, "mean_absolute_difference_as_percent_of_the_mean_size": 6.0, "mean_absolute_difference_in_changes_between_members_as_percent_of_their_mean_size": 2.1}, "ωB97M-V in C-PCM against ωB97M-V": {"on_each_member's_sign": {"agree": 4, "disagree": 0}, "on_each_pair's_order": {"agree": 4, "disagree": 0, "too_close_to_tell": 2}, "mean_difference": -5.62, "mean_absolute_difference_as_percent_of_the_mean_size": 12.3, "mean_absolute_difference_in_changes_between_members_as_percent_of_their_mean_size": 7.9}}}]}